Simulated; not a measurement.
{"formula": "Mg14ZnGa", "space_group": "Amm2", "property": "electric field gradients and quadrupole couplings", "method": {"name": "r²SCAN", "program": "dft", "known_error": "In our tests on 74 crystals, 83 quadrupole couplings of various elements lay typically 10% from the measured ones, and within 25% four times in five, though small ones can be far off."}, "notes": ["The gradients are for atoms at rest. Vzz is the tensor's principal value of largest size. A coupling is the size of eQVzz/h, for the isotope's tabulated quadrupole moment Q (Stone, IAEA, INDC(NDS)-0833, 2021). A site's number counts its element's sites in the structure's order."], "caution": "Some of these results are doubtful; see the notes after them.", "structure": {"cell": {"a": 10.015, "b": 6.351, "c": 10.766}, "sites": [["Mg", "2a", 0, 0, 0], ["Mg", "2a", 0, 0, 0.5001], ["Mg", "4c", 0.2517, 0, 0.1699], ["Mg", "4c", 0.2527, 0, 0.6694], ["Mg", "4d", 0, 0.2499, 0.7532], ["Mg", "4e", 0.5, 0.2499, 0.7443], ["Mg", "8f", 0.2656, 0.2487, 0.4234], ["Zn", "2b", 0.5, 0, 0.5045], ["Ga", "2b", 0.5, 0, 0.0031]], "relaxed_in": "r²SCAN", "starting_structure": "a calculated one from the Alexandria database"}, "values": {"sites": {"Mg1": {"Vzz_1e21_V_per_m2": null}, "Mg2": {"Vzz_1e21_V_per_m2": 0.13, "asymmetry": 0.69, "isotope": "25Mg", "quadrupole_coupling_size_MHz": 0.611, "highest_NQR_line_MHz": 0.17}, "Mg3": {"Vzz_1e21_V_per_m2": 0.26, "asymmetry": 0.06, "isotope": "25Mg", "quadrupole_coupling_size_MHz": 1.26, "highest_NQR_line_MHz": 0.379}, "Mg4": {"Vzz_1e21_V_per_m2": 0.15, "asymmetry": 0.05, "isotope": "25Mg", "quadrupole_coupling_size_MHz": 0.736, "highest_NQR_line_MHz": 0.221}, "Mg5": {"Vzz_1e21_V_per_m2": 0.23, "asymmetry": 0.56, "isotope": "25Mg", "quadrupole_coupling_size_MHz": 1.12, "highest_NQR_line_MHz": 0.318}, "Mg6": {"Vzz_1e21_V_per_m2": -0.46, "asymmetry": 0.99, "isotope": "25Mg", "quadrupole_coupling_size_MHz": 2.21, "highest_NQR_line_MHz": 0.586}, "Mg7": {"Vzz_1e21_V_per_m2": 0.14, "asymmetry": 0.81, "isotope": "25Mg", "quadrupole_coupling_size_MHz": 0.651, "highest_NQR_line_MHz": 0.178}, "Zn": {"Vzz_1e21_V_per_m2": 1.65, "asymmetry": 0.44, "isotope": "67Zn", "quadrupole_coupling_size_MHz": 4.88, "highest_NQR_line_MHz": 1.41}, "Ga": {"Vzz_1e21_V_per_m2": 2.94, "asymmetry": 0.3, "Vzz_axis": "along b (towards a neighbouring Zn)", "isotope": "69Ga", "quadrupole_coupling_size_MHz": 12.2, "highest_NQR_line_MHz": 6.17}}}, "ground_state": {"method": "r²SCAN", "program": "dft", "energy_above_hull_meV_per_atom": 39, "magnetic_order": "none"}, "notes_on_the_results": {"notes": ["In 10²¹ V/m², Vzz comes out as +0.14 (asymmetry 0.55) at Mg1. That isn't given as a value, since it changes much with the k-points.", "At Ga, a coarser mesh of k-points changes the gradient by 16%.", "By Löwdin's projections, Ga's p orbital along the axis of Vzz holds 1.13 electrons, and the two across it 1.23 each on average. These counts move charge from anions to cations, so they compare only between sites with like neighbours, and to about 0.03 electron. In our tests an imbalance of under 0.2 electron followed the gradient poorly.", "At Mg2, Mg3, Mg4, Mg5, Mg6, Mg7 and Zn, a coarser mesh of k-points may change the gradient by up to a quarter, or by 0.04 × 10²¹ V/m² where it is small.", "Where the asymmetry is near 1, Vzz's sign and axis say little."]}, "run_times": {"this_property": ["r²SCAN single point with electric field gradients, 2 runs (16 atoms): 18 s (288 k-points) and 29 s (600 k-points) on 16 vCPUs (AMD EPYC).", "r²SCAN single point (16 atoms, 640 k-points): 41 s on 16 vCPUs (AMD EPYC).", "Together these used 23 vCPU-minutes."]}}